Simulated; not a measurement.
{"formula": "Na3AlF6", "space_group": "Immm", "property": "orbital make-up of the electronic states", "method": {"name": "r²SCAN, with Löwdin's projections of the states", "program": "our DFT code", "known_error": "In our tests on 61 crystals, our DFT code and VASP agreed within 0.05 eV on a centre and 1 point on a share nine times in ten, but another choice of orbitals often changes a share by 10 to 60% of itself, and typically moves a centre by 0.1 eV, or by 0.3 for an early metal's d and 0.7 for a metal's p."}, "notes": ["Our DFT code projects the states on free atoms' orbitals, made orthogonal by Löwdin's method, and our own script averages over energy, so counts and shares are approximate.", "A shell's centre is the mean energy of the middle 80% of its filled states, over all its element's atoms, and its marks are the means around their 10% and 90% points. Its count includes its share of the bonds, so a formally empty shell has one too.", "What a shell has below the lowest energy that is counted, as in the 2s bands of N, O and F, is left out, so its count can be short.", "Energies are from the valence-band top, and states are counted down to −12 eV. A shell may have gaps between its marks, so its centre is a mean and needn't be a level. Weight in a distant band can pull a mark far out, and the centre too.", "The shares of the highest filled and the lowest empty state are means over any states that are degenerate with them. Those within 0.3 eV can differ, since a flatter band nearby can outweigh that state.", "The remaining notes are on the crystal's structure and ground state.", "A real form can lie above another if it is made at high pressure or temperature. DFT can also misrank two forms, as r²SCAN puts rutile above anatase, and hcp Co above bcc.", "The gap of a halide in r²SCAN is typically 25 to 35% too narrow, by our tests."], "caution": "Some of these results are doubtful; see the notes after them.", "values": {"filled_shells": {"Al 3p": {"electrons_per_atom": 0.5, "centre_eV": -2.77, "lower_mark_eV": -3.1, "upper_mark_eV": -1.8}, "F 2p": {"electrons_per_atom": 5.7, "centre_eV": -1.47, "lower_mark_eV": -3.1, "upper_mark_eV": -0.3}}, "shares_within_0.3_eV_of_the_valence_band_top_percent": {"F 2p": 100}, "shares_within_0.3_eV_of_the_conduction_band_bottom_percent": {"F 2p": 1, "the rest": 98}, "shares_of_the_highest_filled_state_percent": {"F 2p": 100}, "shares_of_the_lowest_empty_state_percent": {"the rest": 100}}, "structure": {"cell": {"a": 5.445, "b": 5.711, "c": 7.905}, "sites": [["Na", "2a", 0, 0, 0], ["Na", "4j", 0.5, 0, 0.281], ["Al", "2c", 0.5, 0.5, 0], ["F", "4i", 0, 0, 0.2726], ["F", "8n", 0.2633, 0.281, 0]], "relaxed_in": "r²SCAN", "starting_structure": "a calculated one from the Materials Project"}, "ground_state": {"method": "r²SCAN", "program": "our DFT code", "energy_above_hull_meV_per_atom": 68, "magnetic_order": "none"}, "notes_on_the_results": {"notes": ["The rest of the states lies in shells that aren't named, such as most elements' outer s, or in no orbital, as between the atoms. At the conduction-band bottom it is so large that the named shells are a poor description. Most metals' empty p shells aren't projected on, so their neighbours' counts and shares take in part of that weight.", "The remaining notes are on the crystal's structure and ground state.", "The crystal lies 68 meV per atom above another structure of this formula, a measured one (COD 9012281) in space group P2_1/c."]}, "run_times": {"this_property": ["Our DFT code, r²SCAN single point with density of states (10 atoms, 7×7×7 k-mesh, 14×14×14 k-mesh for the density of states): 11 s on 16 vCPUs (AMD EPYC)."]}}